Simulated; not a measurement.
{"guest": "Ga", "face": "NiAl(110)", "about": "Ga in place of Al, from the face inwards. That bears on whether it gathers at the face of a growing film of NiAl, or is buried in it. The face was cut from the crystal with a = 2.88 Å, with Al and Ni outermost.", "method": "Plane-wave PAW DFT in VASP 6.6.1, with its usual datasets at 450 eV. rev-vdW-DF2 made the structures, from the proposals of the learned potential PET-MAD. RPBE, BEEF-vdW and r²SCAN+rVV10 are single points on those, with all lengths scaled to each one's own lattice. The face is an ideal one, in a small cell with no other defect, and energies are electronic unless they say otherwise. The slab is Al36Ni36, 10.3 Å thick with its lowest 24 atoms held, in a cell of 0.70 nm² by 23.7 Å. Its k-mesh is 3×3 for structures and 4×4 shifted for energies, which are extrapolated from a Gaussian smearing of 0.2 eV, and have a dipole correction. The slab's runs have no spin, and each state was tested for a magnet from one start in rev-vdW-DF2. Against rev-vdW-DF2's, lengths are +1.3% in RPBE, +0.7% in BEEF-vdW, -0.7% in r²SCAN+rVV10. The guest is counted from GaH3 less 3/2 H2, in the gas, and the atom that it replaces from solid Al, which needn't be in equilibrium with this compound.", "search": "One Al atom was replaced in each of 3 of its planes. At each site, PET-MAD relaxed 32 starts up to 1.5 Å off the site, and DFT the lowest one or two that stayed within 2.4 Å of it and left the other atoms on theirs. Any structure in which whole planes of the film had slid was set aside, even if lower, since these values are for the unfaulted film. The guest may be lower between the atoms, on top of the face, or where a neighbour has filled the site, none of which is sought here, and nor is any barrier.", "known_errors": ["Our check against measurements, mostly quoted ones, had only lone atoms in pure metals, with no halogen and only two on a lattice site. It added the interstitials' zero-point energies. For the deepest H's energy against the enthalpy of solution in the bulk, in 14 cases (H), rev-vdW-DF2 was off by a mean 0.11 eV (24% of their mean size), and by 21% in the changes between them, which met our mark. The first figure is 42% in RPBE, 52% in BEEF-vdW and 23% in r²SCAN+rVV10. For the face's state against the deepest, beside the enthalpy of segregation, in 15 cases (C, S, Si and H), rev-vdW-DF2 was off by a mean 0.29 eV (23% of their mean size), and by 56% in the changes between them, which missed our mark. The first figure is 25% in RPBE, 25% in BEEF-vdW and 30% in r²SCAN+rVV10. Those on a lattice site were off by 0.70 eV (50%) and 0.75 eV (79%), against measurements that we had marked beforehand as weak.", "In random samples, the differences between a case's states and tops moved by a mean 0.01 eV (1% of their mean size) and at most 0.10 eV, in 174 cases, with two more k-points each way in rev-vdW-DF2. Lone atoms' formation energies then moved by a mean 0.01 eV (1% of their mean size) and at most 0.14 eV, in 171 cases. The Bader charges' grid wasn't tested.", "Our DFT code, a second code with its own datasets, differed on the energies between states and tops by a mean 0.02 eV (1% of their mean size) and at most 0.14 eV, in 122 cases, and in r²SCAN+rVV10 by a mean 0.02 eV (1% of their mean size) and at most 0.15 eV, in 122 cases. It didn't repeat the formation energies.", "On lattice sites, a larger slab moved those differences in rev-vdW-DF2 by a mean 0.11 eV (13% of their mean size) and at most 0.53 eV, in 18 cases, and the formation energies by a mean 0.09 eV (5% of their mean size) and at most 0.59 eV, in 20 cases.", "Between the atoms, a larger slab moved those differences in rev-vdW-DF2 by a mean 0.08 eV (4% of their mean size) and at most 0.37 eV, in 9 cases, and the formation energies by a mean 0.05 eV (4% of their mean size) and at most 0.20 eV, in 9 cases.", "With three times the starts, on the same potential, 1 of 119 states and 1 of 15 tops were new or over 0.05 eV lower."], "sites": [{"site_under_the_outermost_atoms_Å": 0.0, "the_guest_lies": "in the site", "formation_energy_eV": {"rev-vdW-DF2": -1.29, "RPBE": -1.01, "BEEF-vdW": -1.21, "r²SCAN+rVV10": -1.34, "range": "0.33 eV, 27% of their mean size", "signs": "agree"}, "energy_over_that_at_4.2_Å_eV": {"rev-vdW-DF2": -0.38, "RPBE": -0.44, "BEEF-vdW": -0.47, "r²SCAN+rVV10": -0.35, "range": "0.12 eV, 29% of their mean size", "signs": "agree"}, "in_rev-vdW-DF2": {"move_off_the_site_Å": 0.09, "height_over_the_clean_face's_outermost_atoms_Å": 0.09, "nearest_neighbours_Å": {"Ni": [2.5, 2.5, 2.5, 2.5, 2.66, 2.67], "Al": [2.89, 2.89, 3.01, 3.01]}, "bader_charge_e": 0.14, "largest_move_of_a_film_atom_Å": 0.02, "it_and_its_neighbours_Å": "Ga 0.00 0.00 0.09; Ni -2.39 0.67 -0.20; Ni 2.39 -0.67 -0.20; Ni 1.44 2.02 -0.19; Ni -1.44 -2.03 -0.19; Ni -0.48 1.35 -2.16; Ni 0.48 -1.36 -2.16; Al -0.96 2.72 -0.02; Al 0.96 -2.72 -0.02; Al -1.92 -0.68 -2.13; Al 1.92 0.68 -2.13"}}, {"site_under_the_outermost_atoms_Å": 2.1, "the_guest_lies": "in the site", "formation_energy_eV": {"rev-vdW-DF2": -0.92, "RPBE": -0.57, "BEEF-vdW": -0.75, "r²SCAN+rVV10": -0.99, "range": "0.42 eV, 52% of their mean size", "signs": "agree"}, "energy_over_that_at_4.2_Å_eV": {"rev-vdW-DF2": -0.01, "RPBE": 0.0, "BEEF-vdW": 0.0, "r²SCAN+rVV10": 0.0, "range": "0.01 eV, of values near zero", "signs": "too near zero to tell"}, "in_rev-vdW-DF2": {"move_off_the_site_Å": 0.01, "height_over_the_clean_face's_outermost_atoms_Å": -2.14, "nearest_neighbours_Å": {"Ni": [2.41, 2.41, 2.49, 2.49, 2.49, 2.5, 2.5, 2.5], "Al": [2.88, 2.88, 2.89, 2.89]}, "bader_charge_e": 0.21, "largest_move_of_a_film_atom_Å": 0.02, "it_and_its_neighbours_Å": "Ga 0.00 0.00 -2.14; Ni -0.48 1.36 -0.21; Ni 0.48 -1.36 -0.21; Ni 0.48 -1.36 -4.17; Ni -0.48 1.36 -4.17; Ni -2.40 0.68 -2.15; Ni 2.40 -0.68 -2.15; Ni 1.44 2.04 -2.15; Ni -1.44 -2.04 -2.15; Al -1.93 -0.68 -4.17; Al 1.93 0.68 -4.17; Al 0.96 -2.72 -2.12; Al -0.96 2.72 -2.13"}}, {"site_under_the_outermost_atoms_Å": 4.2, "the_guest_lies": "in the site", "formation_energy_eV": {"rev-vdW-DF2": -0.92, "RPBE": -0.57, "BEEF-vdW": -0.75, "r²SCAN+rVV10": -0.99, "range": "0.42 eV, 52% of their mean size", "signs": "agree"}, "in_rev-vdW-DF2": {"move_off_the_site_Å": 0.0, "height_over_the_clean_face's_outermost_atoms_Å": -4.17, "nearest_neighbours_Å": {"Ni": [2.48, 2.48, 2.49, 2.49, 2.5, 2.5, 2.5, 2.5], "Al": [2.88, 2.88, 2.89, 2.89, 2.9, 2.9]}, "bader_charge_e": 0.17, "largest_move_of_a_film_atom_Å": 0.01, "it_and_its_neighbours_Å": "Ga 0.00 0.00 -4.17; Ni -0.48 1.36 -2.15; Ni 0.48 -1.36 -2.15; Ni -0.48 1.36 -6.21; Ni 0.48 -1.36 -6.21; Ni -1.44 -2.04 -4.16; Ni 1.44 2.04 -4.16; Ni -2.40 0.68 -4.16; Ni 2.40 -0.68 -4.16; Al -1.92 -0.68 -6.20; Al 1.92 0.68 -6.20; Al -0.96 2.72 -4.17; Al 0.96 -2.72 -4.17; Al 1.93 0.68 -2.12; Al -1.93 -0.68 -2.12"}}], "run_times": ["rev-vdW-DF2 single points on a crystal at several volumes in VASP, 2 runs (1 to 2 atoms): 364 to 381 s each on 16 vCPUs (AMD EPYC).", "RPBE single points on a crystal at several volumes in VASP, 2 runs (1 to 2 atoms): 19 to 28 s each on 16 vCPUs (AMD EPYC).", "BEEF-vdW single points on a crystal at several volumes in VASP, 2 runs (1 to 2 atoms): 347 to 385 s each on 16 vCPUs (AMD EPYC).", "r²SCAN+rVV10 single points on a crystal at several volumes in VASP, 2 runs (1 to 2 atoms): 86 to 100 s each on 16 vCPUs (AMD EPYC).", "a search with the learned potential PET-MAD, 4 runs (72 atoms): 37 to 54 s each on 16 vCPUs (AMD EPYC, Intel Xeon).", "rev-vdW-DF2 relaxation of a slab in VASP, with the learned potential PET-MAD choosing the steps, 5 runs (72 atoms): 505 to 948 s each on 16 vCPUs (AMD EPYC, Intel Xeon).", "rev-vdW-DF2 single point on a slab in VASP, with Bader's charges by critic2, 4 runs (72 atoms): 453 to 773 s each on 16 vCPUs (AMD EPYC, Intel Xeon).", "RPBE, BEEF-vdW and r²SCAN+rVV10 single points on a slab in VASP, 4 runs (72 atoms): 2,413 to 5,394 s each on 16 vCPUs (AMD EPYC, Intel Xeon).", "rev-vdW-DF2 test for spin in VASP, 4 runs (72 atoms): 1,270 to 2,381 s each on 16 vCPUs (AMD EPYC, Intel Xeon).", "rev-vdW-DF2 relaxation of a molecule, and its single points in four functionals, in VASP, 2 runs (2 to 4 atoms): 132 to 321 s each on 16 vCPUs (AMD EPYC)."]}